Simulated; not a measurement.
{"formula": "MnNi4Sn", "space_group": "C2/m", "property": "orbital make-up of the electronic states", "method": {"name": "r²SCAN, with Löwdin's projections of the states", "program": "our DFT code", "known_error": "In our tests on 61 crystals, our DFT code and VASP agreed within 0.05 eV on a centre and 1 point on a share nine times in ten, but another choice of orbitals often changes a share by 10 to 60% of itself, and typically moves a centre by 0.1 eV, or by 0.3 for an early metal's d and 0.7 for a metal's p."}, "notes": ["Our DFT code projects the states on free atoms' orbitals, made orthogonal by Löwdin's method, and our own script averages over energy, so counts and shares are approximate.", "A shell's centre is the mean energy of the middle 80% of its filled states, over all its element's atoms, and its marks are the means around their 10% and 90% points. Its count includes its share of the bonds, so a formally empty shell has one too.", "Energies are from the Fermi level, and states are counted down to −12 eV, or −17 for Sn 5s and Sn 5p. A shell may have gaps between its marks, so its centre is a mean and needn't be a level. Weight in a distant band can pull a mark far out, and the centre too.", "Densities of states are of both spins, and are converged to about 5%, except beside narrow peaks and in dips. Those at the Fermi level are averaged over about 0.1 eV, so beside a steep edge they take in its tail.", "The rest of the states lies in shells that aren't named, such as most elements' outer s, or in no orbital, as between the atoms. Most metals' empty p shells aren't projected on, so their neighbours' counts and shares take in part of that weight.", "These states are calculated without spin–orbit coupling, which would split Sn 5p.", "The remaining notes are on the crystal's structure and ground state.", "r²SCAN can give a metal moments that are too large, or that the real one lacks, and can choose the wrong order."], "structure": {"cell": {"a": 8.216, "b": 3.516, "c": 5.459, "beta": 108.52}, "sites": [["Mn", "2a", 0, 0, 0], ["Ni", "4i", 0.3293, 0, 0.151], ["Ni", "4i", 0.3334, 0, 0.6831], ["Sn", "2c", 0, 0, 0.5]], "relaxed_in": "r²SCAN", "starting_structure": "a calculated one from the Alexandria database"}, "values": {"filled_shells": {"Mn 3d": {"electrons_per_atom": 5.6, "centre_eV": -2.92, "lower_mark_eV": -4.6, "upper_mark_eV": -1.0}, "Ni 3d": {"electrons_per_atom": 8.9, "centre_eV": -1.82, "lower_mark_eV": -3.5, "upper_mark_eV": -0.6}, "Sn 5s": {"electrons_per_atom": 1.4, "centre_eV": -8.68, "lower_mark_eV": -10.6, "upper_mark_eV": -3.7}, "Sn 5p": {"electrons_per_atom": 3.1, "centre_eV": -4.38, "lower_mark_eV": -6.8, "upper_mark_eV": -1.5}}, "states_at_the_fermi_level_per_eV_per_atom": 0.51, "mean_states_per_eV_per_atom_in_ranges_from_the_fermi_level": {"−1.5 to 0 eV": 1.85, "−0.3 to 0 eV": 0.73, "0 to 0.3 eV": 0.39, "0 to 1.5 eV": 0.49}, "shares_at_the_fermi_level_percent": {"Ni 3d": 69, "Mn 3d": 9, "Sn 5p": 8, "Sn 5s": 2, "the rest": 12}, "states_at_the_fermi_level_per_eV_per_atom_of_its_element": {"Mn 3d": 0.28, "Ni 3d": 0.52, "Sn 5s": 0.047, "Sn 5p": 0.24}}, "ground_state": {"method": "r²SCAN", "program": "our DFT code", "energy_above_hull_meV_per_atom": 96, "magnetic_order": "antiferromagnetic"}, "notes_on_the_results": {"notes": ["Within 1.5 eV of the Fermi level the density of states, per eV and atom and averaged over about 0.1 eV, is highest (2.43) at −0.75 eV. Within 1.5 eV of the Fermi level it is lowest (0.35) at +0.20 eV."]}, "run_times": {"this_property": ["Our DFT code, r²SCAN single point with density of states (12 atoms, 350 k-points, 2,223-point k-mesh for the density of states, spin-polarised): 2.3 min on 16 vCPUs (AMD EPYC)."]}}